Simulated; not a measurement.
{"formula": "MgIrPdIn", "space_group": "F-43m", "property": "orbital make-up of the electronic states", "method": {"name": "r²SCAN, with Löwdin's projections of the states", "program": "our DFT code", "known_error": "In our tests on 61 crystals, our DFT code and VASP agreed within 0.05 eV on a centre and 1 point on a share nine times in ten, but another choice of orbitals often changes a share by 10 to 60% of itself, and typically moves a centre by 0.1 eV, or by 0.3 for an early metal's d and 0.7 for a metal's p."}, "notes": ["Our DFT code projects the states on free atoms' orbitals, made orthogonal by Löwdin's method, and our own script averages over energy, so counts and shares are approximate.", "A shell's centre is the mean energy of the middle 80% of its filled states, over all its element's atoms, and its marks are the means around their 10% and 90% points. Its count includes its share of the bonds, so a formally empty shell has one too.", "Energies are from the Fermi level, and states are counted down to −12 eV, or −17 for In 5s and In 5p. A shell may have gaps between its marks, so its centre is a mean and needn't be a level. Weight in a distant band can pull a mark far out, and the centre too.", "Densities of states are of both spins, and are converged to about 5%, except beside narrow peaks and in dips. Those at the Fermi level are averaged over about 0.1 eV, so beside a steep edge they take in its tail.", "The rest of the states lies in shells that aren't named, such as most elements' outer s, or in no orbital, as between the atoms. Most metals' empty p shells aren't projected on, so their neighbours' counts and shares take in part of that weight.", "These states are calculated without spin–orbit coupling, which would split In 5p and Ir 5d."], "structure": {"cell": {"a": 6.366}, "sites": [["Mg", "4a", 0, 0, 0], ["Ir", "4c", 0.25, 0.25, 0.25], ["Pd", "4d", 0.75, 0.75, 0.75], ["In", "4b", 0.5, 0.5, 0.5]], "relaxed_in": "r²SCAN", "starting_structure": "a calculated one from the Alexandria database"}, "values": {"filled_shells": {"Ir 5d": {"electrons_per_atom": 8.4, "centre_eV": -2.38, "lower_mark_eV": -4.4, "upper_mark_eV": -1.2}, "Pd 4d": {"electrons_per_atom": 9.4, "centre_eV": -3.4, "lower_mark_eV": -4.8, "upper_mark_eV": -1.9}, "In 5s": {"electrons_per_atom": 1.2, "centre_eV": -6.74, "lower_mark_eV": -8.6, "upper_mark_eV": -2.4}, "In 5p": {"electrons_per_atom": 2.4, "centre_eV": -3.86, "lower_mark_eV": -6.3, "upper_mark_eV": -1.2}}, "states_at_the_fermi_level_per_eV_per_atom": 0.38, "mean_states_per_eV_per_atom_in_ranges_from_the_fermi_level": {"−1.5 to 0 eV": 0.41, "−0.3 to 0 eV": 0.34, "0 to 0.3 eV": 0.39, "0 to 1.5 eV": 0.35}, "shares_at_the_fermi_level_percent": {"Ir 5d": 36, "Pd 4d": 21, "In 5p": 21, "In 5s": 3, "the rest": 20}, "states_at_the_fermi_level_per_eV_per_atom_of_its_element": {"Ir 5d": 0.55, "Pd 4d": 0.32, "In 5s": 0.048, "In 5p": 0.32}}, "ground_state": {"method": "r²SCAN", "program": "our DFT code", "energy_above_hull_meV_per_atom": 17, "magnetic_order": "none"}, "notes_on_the_results": {"notes": ["Within 1.5 eV of the Fermi level the density of states, per eV and atom and averaged over about 0.1 eV, is highest (0.90) at the lower end of that range. Within 1.5 eV of the Fermi level it is lowest (0.18) at −0.50 eV."]}, "run_times": {"this_property": ["Our DFT code, r²SCAN single point with density of states (4 atoms, 10×10×10 k-mesh, 18×18×18 k-mesh for the density of states): 21 s on 4 vCPUs (AMD EPYC)."]}}